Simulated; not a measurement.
{"film": "amorphous In–Ga–Zn oxide (In:Ga:Zn = 2:2:1)", "defect": "one added F", "series": "Added F atoms in amorphous In–Ga–Zn oxide (In:Ga:Zn = 2:2:1), from site to site", "method": "Plane-wave PAW DFT in our DFT code, at the one k-point (¼, ¼, ¼) and at the film's own fixed lattice. r²SCAN found the structures, with the middle of a smooth cutoff at 330 eV in the searches and then at 540 eV. HSE06, DD-PBE0 and HISS are single points at those structures, at 510 eV. DD-PBE0 has 1/ε∞ = 0.278 of exact exchange, by the film's calculated ε∞, and HISS is a double range-separated hybrid. An even number of electrons was relaxed without spin, and then tested for a lower magnetic state in r²SCAN, but not in the hybrids. \"HSE06, relaxed\" is no single point, but has each structure converged again in HSE06. At each charge DFT relaxed starting structures about the site. Where a first round of those gave a form of the wanted sort, with an even number of electrons, a learned potential proposed more. The lowest form of that sort was taken, which needn't be the lowest in the cell. Where hops were searched, it then settled, step by step, into any lower minimum that it reaches with its charge kept, either over less than 0.2 eV or, if that minimum is no hop away, by a way no higher than its lowest hop. The film wasn't annealed about it. Only the ion F⁻ was searched, between the film's atoms or in the place of an O that it pushes out. The first starts lay within about 3.5 Å of the chosen O, and were followed wherever they relaxed to. A formation energy has the Fermi level at the same method's conduction edge, counts F from ½F₂ at rest, and has Kumagai and Oba's correction for a charge's images. The edges are from a 2×2×2 mesh through Γ. Electrons that spread over more than a quarter of the atoms are the band's, and give no value. Atoms' charges and spins, lengths and harmonic wavenumbers are r²SCAN's, the last with all but the defect's own atoms held. A free energy adds the ideal gases, those atoms' modes and an O₂'s spin states, less the chosen O's three modes for each O of the film that those atoms include or replace, and no other change in the film's vibrations or edges. To see whether the glass itself had relaxed, each of r²SCAN's forms was undone and relaxed, which can miss a gain. A form one hop away wasn't, and may include one. It's the end of a hop that was recorded, and others may end lower. In, Ga and Zn count as bonded to O, F or N within 2.65, 2.35 and 2.5 Å, and to Cl within 0.35 more. Two anions are bonded within 2.1 Å, or 2.3 with Cl. A metal's count of O leaves out an added O₂. Its bond to O is broken or made if it passes that length by 0.15 Å on both sides. Coordinates are in Å from the middle of the defect's anions, or from the O that has most of a lone hole, as are a form's distances to the chosen site and to other forms. The film's change leaves out any atom that is added or taken out, with its bonds.", "film's_making": "The film is modelled by 8 cubic, periodic and stoichiometric cells of 168 atoms, with no surface and no hydrogen of their own. A learned potential cooled each from a melt, at 10 K/ps from 1,900 to 700 K, at no pressure. r²SCAN relaxed the cells to zero pressure, though a cube keeps a shear stress of about 1 GPa, and aged them: it put a vacancy (neutral, and +2) or a proton at each O, or a hydride beside each metal atom, relaxed, undid that and relaxed again, and kept any form that was over 0.04 eV lower with no O–O or metal–metal bond. A wider search can still find lower ones. A sputtered or ALD film isn't made so, and its structure may differ.", "known_errors": "At 30 sites of ten such defects in three compositions, r²SCAN's search was repeated with up to twice the starts and other random shakes. Of their 55 forms, 51 kept their energy within 0.05 eV. The other four differed by 0.3 to 0.5 eV (20 to 35% of r²SCAN's mean gap), two each way, so a search can miss a lower form. In cells four times as large, relaxed again in r²SCAN at the lower cutoff and with no new search, 55 formation energies moved by 0.13 eV, and 39 levels by 0.12 (root mean squares; both about 9% of that gap). Those of charged added O, of two holes and of two trapped electrons moved by up to 0.5. At the same structures, 16 r²SCAN levels differed in VASP by 0.04 eV, and 47 formation energies by 0.08 (root mean squares; 3 and 6% of that gap).", "lab_check": "No energy or level of this defect in an amorphous film was compared with a measurement, so those and their trends with composition are unchecked. In crystals, the enthalpies of making ZnF₂ and GaF₃ from their metals' oxides and F₂, with O₂ given off, were compared with measured ones, at 298 K and with r²SCAN's harmonic modes. HSE06's were 2.5% off (0.05 eV for each F; a root mean square), within our bar of 0.2 eV, r²SCAN's and DD-PBE0's 3%, and HISS's 6%. HSE06's gap of amorphous InGaZnO₄ is 21% under measured ones, and DD-PBE0's and HISS's are 8 to 9% over.", "cell": {"atoms": "In28 Ga28 Zn14 O98", "side_Å": 12.84, "film's_density_g/cm³": 5.88}, "site": "cell 3, site 80, an O that was chosen at random, apart from its cell's others", "cell's_gap_eV": {"r²SCAN": 1.36, "HSE06": 2.49, "DD-PBE0": 3.46, "HISS": 3.41, "HSE06, relaxed": 2.51}, "calculated_static_permittivity_in_the_correction": 12.5, "charges": [{"charge": "−1", "starting_structures": "45", "it_is": "a fluoride ion", "its_anions": [{"atom": "F", "its_metals_(and_how_many_O_each_has)": "In at 2.19 Å (5 O), In at 2.23 Å (4 O), In at 2.46 Å (5 O)", "Bader_charge_e": -0.81}], "from_the_chosen_site_Å": 4.82, "film's_change": {"furthest_move": "In by 1.54 Å", "move_over_0.5_Å": "1 In, 1 Zn and 2 O", "bonds_broken": "1 In–O and 1 Zn–O", "bonds_made": "1 In–O"}, "atoms_within_3.5_Å_xyz": "F 0.00 0.00 0.00; In 0.44 -0.58 -2.06; In -0.15 1.25 1.83; In -0.50 -2.25 0.87; Zn -1.87 1.57 -0.57; O -0.41 -0.83 2.34; O -1.56 0.21 -2.02; O 2.16 -1.24 -1.10; O -0.11 -2.60 -1.17; O -0.66 2.75 0.46; O 1.95 1.41 1.73; O -2.84 1.04 1.07; O -2.71 -1.80 0.16; Ga -2.74 -1.09 -1.55; O 1.77 2.59 -1.12", "its_own_atoms'_wavenumbers_cm⁻¹": [414, 231, 199], "formation_energy_eV": {"r²SCAN": -3.19, "HSE06": -3.15, "DD-PBE0": -3.63, "HISS": -3.95, "HSE06, relaxed": -3.19}, "of_which_the_images'_correction_in_r²SCAN_eV": 0.1, "to_add_for_a_free_energy_eV": {"against": "1 bar of F₂", "100 °C": 0.32}}], "notes": ["At charge −1, this is the form into which it settled while its hops were searched, 0.21 eV under the first search's lowest in r²SCAN."], "note_on_the_runs": "A run of rough relaxations has up to four, with the time of all and the steps of the longest.", "run_times": ["rough r²SCAN relaxations of a search, in our DFT code, 14 runs (168 to 169 atoms): 107 to 1,523 s each on 4 vCPUs (AMD EPYC, Intel Xeon).", "relaxations with a learned potential, and not DFT (169 atoms): 6 s on one shared H100.", "r²SCAN relaxation and single point, in our DFT code, 4 runs (168 to 169 atoms): 203 to 655 s each on 8 vCPUs (AMD EPYC, AMD EPYC 9755, Intel Xeon).", "single points in HSE06, DD-PBE0, HISS, with the search for lower states, in our DFT code, 2 runs (169 atoms): 39 to 81 s each on one H100.", "HSE06 relaxation and single point, in our DFT code, 2 runs (169 atoms): 23 to 29 s each on one H100.", "r²SCAN force constants by finite differences, in our DFT code, 3 runs (168 to 169 atoms): 195 to 375 s each on 8 vCPUs (AMD EPYC, AMD EPYC 9755, Intel Xeon).", "the molecule F₂ in each method, with its modes, in our DFT code (2 atoms): 147 s on 8 vCPUs (AMD EPYC).", "rough r²SCAN relaxations of a search, in our DFT code (168 atoms): 45 s on 8 vCPUs (AMD EPYC).", "single points in HSE06, DD-PBE0, HISS, with the search for lower states, in our DFT code (168 atoms): 45 s on one H200.", "HSE06 relaxation and single point, in our DFT code (168 atoms): 24 s on one H200.", "single points in r²SCAN, HSE06, DD-PBE0, HISS, with the search for lower states, in our DFT code (168 atoms): 126 s on one H200.", "single points in HSE06, with the search for lower states, in our DFT code (168 atoms): 35 s on one H200."]}